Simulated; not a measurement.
{"formula": "Hf3Ta2Ge3", "space_group": "P6_3/mcm", "property": "Bader charges", "method": {"name": "r²SCAN, with Bader's analysis of the density", "program": "our DFT code", "known_error": "In our tests on over 100 crystals, our DFT code's and VASP's mean charges of an element differed by 0.01 e in the median, and by about 0.3 e at most, in perchlorates, where our DFT code's match a calculation with all the electrons."}, "notes": ["A Bader charge is not an oxidation state: in a salt it's usually smaller, and in an alloy it also counts how the atoms share the space.", "Our own script averages the atoms' charges, and gives any maximum of the density on a bond between two like atoms of a non-metal or metalloid to those atoms.", "Electrons between the atoms, as in an electride, count as an atom's unless the density has a maximum there.", "The values leave out spin–orbit coupling."], "structure": {"cell": {"a": 7.854, "c": 5.392}, "sites": [["Hf", "6g", 0.2556, 0, 0.25], ["Ta", "4d", "1/3", "2/3", 0], ["Ge", "6g", 0.6095, 0, 0.25]], "relaxed_in": "r²SCAN", "starting_structure": "a calculated one from the Alexandria database"}, "values": {"mean_charges_e": {"Hf": 1.25, "Ta": 0.59, "Ge": -1.64}, "mean_basin_volumes_Å3": {"Hf": 16.4, "Ta": 16.0, "Ge": 20.9}}, "ground_state": {"method": "r²SCAN", "program": "our DFT code", "energy_above_hull_meV_per_atom": 15, "magnetic_order": "none"}, "run_times": {"this_property": ["Our DFT code, r²SCAN single point with Bader charges (16 atoms, 441 k-points): 91 s on 4 vCPUs (Intel Xeon)."]}}